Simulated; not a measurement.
{"formula": "ZrGeO4", "space_group": "I4_1/a", "property": "relaxed structure and ground state", "method": {"name": "rev-vdW-DF2", "program": "VASP 6.6.1", "in_general": "The crystal is relaxed with density functional theory in VASP, a plane-wave PAW code, using rev-vdW-DF2, a nonlocal van der Waals functional, with spin. DFT starts from a learned potential's guess (PET-MAD or PET-OMat) where that lies near the starting structure, and from the starting structure too where the guess goes far. A few collinear magnetic orders are tried wherever a moment survives, and the relaxation keeps the starting symmetry unless such an order lowers it. All this is at 0 K, for perfectly ordered crystals, without zero-point energy, spin–orbit coupling or a Hubbard U. VASP gives the energies, forces and stresses, and our own optimiser moves the atoms and the cell, with the stress corrected for the finite cutoff."}, "values": {"volume_Å3_per_atom": 10.59, "density_g_per_cm3": 5.96, "formation_energy_eV_per_atom": -2.719, "band_gap_eV": 3.86, "least_direct_gap_eV": 3.97, "magnetic_order": "none"}, "structure": {"origin_choice": 2, "cell": {"a": 4.892, "c": 10.615}, "sites": [["Zr", "4a", 0, 0.25, 0.125], ["Ge", "4b", 0, 0.25, 0.625], ["O", "16f", 0.1735, 0.0175, 0.2927]], "relaxed_in": "rev-vdW-DF2", "starting_structure": "a measured one from the Crystallography Open Database", "before_relaxation": {"space_group": "I4_1/a", "origin_choice": 2, "cell": {"a": 4.866, "c": 10.55}, "sites": [["Zr", "4a", 0, 0.25, 0.125], ["Ge", "4b", 0, 0.25, 0.625], ["O", "16f", 0.1726, 0.0164, 0.2928]]}}, "measured": ["Measured at an unlisted temperature: a = 4.866 Å and c = 10.550 Å (Ennaciri et al., Materials Research Bulletin 19, 793, 1984; COD 1542115). The relaxed volume is 1.7% larger. In the measured cell, the relaxed fractional coordinates put every atom within 0.01 Å of its measured place."], "notes_on_the_results": {"notes": ["Relaxed ZrGeO₄: space group I4_1/a, 12 atoms in the primitive cell, 10.59 Å³ per atom, 5.96 g/cm³", "Neighbours: Zr has 8 O (4 at 2.15 and 4 at 2.28 Å) [ZrO₈ triangular dodecahedron]. Ge has 4 O at 1.79 Å [GeO₄ tetrahedron, angles 104 to 122°]. O has 1 Ge at 1.79 Å and 2 Zr at 2.15 and 2.28 Å. The shortest Zr–Ge distance is 3.46 Å, Zr–Zr 3.61 Å and Ge–Ge 3.61 Å.", "Formation energy: −2.719 eV per atom, from hcp Zr (space group P6_3/mmc), Ge (space group Fd-3m) and O₂ molecules.", "Magnetism: no moments survive from a start with parallel spins.", "Band gap (rev-vdW-DF2): 3.86 eV, indirect, from Γ to a point near k = (0.58, 0.13, 0.01). The least direct gap is 3.97 eV, at a point near k = (0.58, 0.1, 0.06). Here k is in the reciprocal axes of the conventional cell."]}, "run_times": {"this_calculation": ["VASP, rev-vdW-DF2 single point, 2 runs (12 atoms): 89 s (36 k-points, spin-polarised, light settings) and 89 s (144 k-points) on 16 vCPUs.", "The learned potential PET-OMat, finite-difference Hessian to precondition DFT's relaxation (12 atoms): 18 s on 4 vCPUs (AMD EPYC).", "VASP, rev-vdW-DF2 relaxation (12 atoms, 36 k-points, 3 steps): 2.0 min on 16 vCPUs (AMD EPYC).", "VASP, rev-vdW-DF2 single point with band energies (12 atoms, 75 k-points, bands at 130 k-points): 3.0 min on 16 vCPUs (AMD EPYC).", "Together these used 2.1 vCPU-hours."]}}